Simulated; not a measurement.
{"formula": "MgMn2O4", "space_group": "I4_1/amd", "property": "lattice thermal conductivity", "of": {"temperature_K": 600}, "method": {"name": "the phonons' Boltzmann equation with three-phonon, four-phonon and isotope scattering but none by spins, and wave-like tunnelling between branches, on forces from r²SCAN+U", "program": "The DFT code, phono3py 4.13 and FourPhonon 1.3, with our own scripts for the force constants", "known_error": "In our test of r²SCAN near 300 K on 44 crystals that are bonded in three dimensions, it lay typically 13% above single crystals' measured values and 50% above polycrystals', and one in ten was off by a factor of 2. None of those was a metal or a magnet, or held hydrogen."}, "notes": ["The conductivity is a mean over directions, for the perfect lattice as it is at 0 K, whether or not that survives to this temperature.", "The force constants were fitted to the forces in 72 randomly displaced supercells, with Born charges found by perturbation theory with PBEsol+U, on the crystal as relaxed in that, with a U of 3.9 eV on Mn.", "The strongest bonds set the cubic forces' share, which says little of a loosely held atom.", "The carriers' medians are weighted by the heat that each mode carries, and that of the free path needn't be the product of the other two. These medians follow whichever modes still carry the heat, so more scattering can raise them.", "Branches are counted from the lowest at each wavevector.", "The phonons' mesh has 490 wavevectors, and a listed mode's share of the heat is that of all its equivalent wavevectors together. The modes nearest Γ also stand for the longer waves that the mesh misses, so their shares, and those of the lowest frequencies, depend on the mesh.", "Tunnelling between branches is in the conductivity, and is left out of the shares of the heat and of the medians.", "The grains' walls are taken to scatter every phonon. The values by axis within one grain have the bulk crystal's tunnelling.", "The heat capacity and the diffusivity too are the vibrations' alone.", "Wavevectors q are in the reciprocal axes of the conventional cell.", "The remaining notes are on the crystal's structure and ground state.", "In our tests on oxides, the gap in r²SCAN with a U missed measured ones by 0.5 eV on average, and was about as often too wide as too narrow.", "r²SCAN+U can choose the wrong magnetic order, or give one to a crystal that really has none."], "caution": "The crystal's structure or ground state is in some doubt; see the notes after the results.", "structure": {"origin_choice": 2, "cell": {"a": 5.727, "c": 9.332}, "sites": [["Mg", "4a", 0, 0.75, 0.125], ["Mn", "8d", 0, 0, 0.5], ["O", "16h", 0, 0.0243, 0.2538]], "relaxed_in": "r²SCAN+U (U = 1.7 eV on Mn)", "starting_structure": "a measured one from the Crystallography Open Database"}, "values": {"conductivity_W_per_m_K": 9.6, "conductivity_by_axis_W_per_m_K": {"a": 11, "b": 11, "c": 6.3}, "isotopically_pure_conductivity_W_per_m_K": 9.6, "conductivity_in_100_nm_grains_W_per_m_K": 6.5, "conductivity_by_axis_within_one_100_nm_grain_W_per_m_K": {"a": 7.9, "b": 7.9, "c": 3.7}, "frequency_below_which_heat_is_carried_in_100_nm_grains_cm-1": {"50%": 103, "90%": 395}, "percent_of_heat_by_the_lowest_three_branches_in_100_nm_grains": 67, "lattice_thermal_diffusivity_mm2_per_s": 2.8, "isochoric_heat_capacity_MJ_per_m3_K": 3.49, "heat_carriers": {"median_free_path_nm": 42, "median_speed_km_per_s": 3.8, "median_lifetime_ps": 8.1, "percent_of_heat_capacity_that_carries_half_the_heat": 0.68}, "frequency_below_which_heat_is_carried_cm-1": {"50%": 83, "90%": 304}, "percent_of_heat_by_frequency_cm-1": {"0 to 50": 21, "50 to 100": 42, "100 to 150": 16, "150 to 200": 5, "200 to 250": 4, "250 to 300": 2, "300 to 350": 2, "350 to 400": 2, "400 to 450": 2, "over 450": 5}, "percent_of_heat_by_branch": {"1": 24, "2": 38, "3": 16, "4": 2, "5": 3, "6": 0, "7 to 42": 17}, "modes_that_carry_the_most_heat": [{"branch": 3, "at": "q = (1/7, 0, 0)", "equivalent_wavevectors": 4, "frequency_cm-1": 69, "speed_km_per_s": 7.9, "lifetime_ps": 17, "percent_of_heat": 5.1}, {"branch": 2, "at": "q = (1/7, 1/7, 1/5)", "equivalent_wavevectors": 8, "frequency_cm-1": 66, "speed_km_per_s": 4.8, "lifetime_ps": 27, "percent_of_heat": 4.4}, {"branch": 2, "at": "q = (1/7, 0, 0)", "equivalent_wavevectors": 4, "frequency_cm-1": 32, "speed_km_per_s": 3.9, "lifetime_ps": 56, "percent_of_heat": 4.2}, {"branch": 1, "at": "q = (1/7, 0, 1/5)", "equivalent_wavevectors": 8, "frequency_cm-1": 37, "speed_km_per_s": 3.5, "lifetime_ps": 37, "percent_of_heat": 3.6}, {"branch": 2, "at": "q = (2/7, 1/7, 1/5)", "equivalent_wavevectors": 16, "frequency_cm-1": 85, "speed_km_per_s": 5.1, "lifetime_ps": 11, "percent_of_heat": 3.5}, {"branch": 3, "at": "q = (1/7, 0, 1/5)", "equivalent_wavevectors": 8, "frequency_cm-1": 83, "speed_km_per_s": 7.4, "lifetime_ps": 7.6, "percent_of_heat": 3.3}, {"branch": 1, "at": "q = (1/7, 0, 0)", "equivalent_wavevectors": 4, "frequency_cm-1": 23, "speed_km_per_s": 2.9, "lifetime_ps": 71, "percent_of_heat": 3.0}, {"branch": 2, "at": "q = (1/7, 1/7, 0)", "equivalent_wavevectors": 4, "frequency_cm-1": 59, "speed_km_per_s": 4.9, "lifetime_ps": 29, "percent_of_heat": 2.8}], "heat_capacity_weighted_anharmonic_linewidth_percent_of_frequency": 2.4, "cubic_forces_at_classical_thermal_displacements_percent_of_harmonic": 22, "four_phonon_percent_of_heat_carrying_phonons_scattering": 9, "tunnelling_percent_of_conductivity": 8}, "ground_state": {"method": "r²SCAN+U", "program": "dft", "energy_above_hull_meV_per_atom": 0, "magnetic_order": "antiferromagnetic"}, "notes_on_the_results": {"notes": ["The forces are those of the antiferromagnetic state that was calculated, at 0 K. Its spins or orbitals then have less symmetry than the crystal, so the fit averages the force constants over their domains, and misses the harmonic forces by 2.4%. Heat that the spins carry is left out, and so is their scattering of phonons. That scattering would lower the lattice's part, above all where the spins are disordered. In our test at 300 K, MnF₂, MnO and MnTe, and NiO and Fe₂O₃ with a U, came out at 0.7 to 1.4 times their measured conductivities, but Cr₂O₃ at 3.4 times.", "The conductivity would be 10% higher without four-phonon scattering, and unchanged in the relaxation-time approximation.", "Our own correction for the longest sound waves, which phono3py's mesh samples poorly, gives 14% of the conductivity.", "Tunnelling isn't calculated again for the mean values without four-phonon scattering, with one isotope of each element and in grains, but is held at 0.78 W/(m K).", "By the fitted force constants, the lowest optical mode at Γ is 135 cm⁻¹, with 80% of its kinetic energy on Mn and 17% on O; and the lowest mode of the waves that double the cell, at q = (1/2, 0, 1/2), is 94 cm⁻¹, moving the atoms mostly perpendicular to c, with 65% of its kinetic energy on Mn and 33% on O.", "A separate calculation of its harmonic spectrum, by frozen waves, found no imaginary mode at its own wavevectors.", "The remaining notes are on the crystal's structure and ground state.", "In its magnetic order, a distortion strains the crystal by up to 0.3%, which is averaged out in the structure that is given."]}, "run_times": {"this_property": ["Drawing of randomly displaced supercells: 1 s on 4 vCPUs (AMD EPYC).", "r²SCAN+U single point, 76 runs (spin-polarised): from 15 s (42 atoms, 12 k-points) to 81 s (70 atoms, 16 k-points) on 16 vCPUs (AMD EPYC), summing to 42 min.", "PBEsol+U single point, 4 runs (14 atoms, spin-polarised): from 7 s (32 k-points, light settings) to 12 s (4×4×4 k-mesh) on 4 vCPUs (AMD EPYC), summing to 36 s.", "PBEsol+U single point (14 atoms, 245 k-points, spin-polarised): 9 s on 16 vCPUs (AMD EPYC).", "PBEsol+U search for the lowest filling of the orbitals, 2 runs (14 atoms, 16 k-points, spin-polarised, light settings): 4 to 5 s each on 4 vCPUs (AMD EPYC).", "PBEsol+U relaxation (14 atoms, 4×4×4 k-mesh, spin-polarised, 5 steps): 9 s on 16 vCPUs (AMD EPYC).", "PBEsol+U single point with band energies, 4 runs (14 atoms, 245 k-points, spin-polarised): from 7 s (bands at 10 k-points) to 16 s (bands at 137 k-points) on 16 vCPUs (AMD EPYC), summing to 47 s.", "PBEsol+U DFPT permittivity and Born charges with their ground state (14 atoms, 5×5×5 k-mesh, 6×6×6 k-mesh for the field's response in a reduced basis, spin-polarised): 2.8 min on 16 vCPUs (AMD EPYC).", "phono3py and FourPhonon, phonon Boltzmann transport with three-phonon scattering and randomly sampled four-phonon processes, after a fit of force constants to given forces (14 atoms, 490 three-phonon q-points): 2.4 min on 16 vCPUs (Intel Xeon).", "Together these used 13 vCPU-hours."]}}